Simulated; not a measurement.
{"formula": "Ba2MnSi2O7", "space_group": "P4_2/mnm", "property": "magnetic ground state among collinear orders", "method": {"name": "r²SCAN+U (U = 1.7 eV on Mn)", "program": "dft", "known_error": "On oxides and halides with a U in our tests, it told rightly whether a magnet has a net moment or is an antiferromagnet in 158 of 184, missed measured ordered moments by 0.3 μB on average, and gave an order to 10 of 11 that really have none. Its competing phases and elements may have used any of our builds. Put on one zero, their energies agreed within 0.13 meV per atom in nine of ten, but about one magnetic run in fifty ended in another state."}, "notes": ["The moments are spins alone, and a site's is that within a sphere whose radius is about 0.4 of its atom's shortest bond.", "In our tests on oxides of divalent Mn or Ni, the gap in r²SCAN with a U was mostly too narrow, by up to 1.8 eV."], "caution": "Some of these results are doubtful; see the notes after them.", "structure": {"cell": {"a": 8.28, "c": 10.96}, "sites": [["Ba", "4f", 0.156, 0.156, 0], ["Ba", "4g", 0.3186, 0.6814, 0], ["Mn", "4d", 0, 0.5, 0.25], ["Si", "8j", 0.3652, 0.3652, 0.2162], ["O", "4e", 0, 0, 0.3342], ["O", "8j", 0.3641, 0.3641, 0.3626], ["O", "16k", 0.0779, 0.6968, 0.3482]], "relaxed_in": "r²SCAN+U (U = 1.7 eV on Mn)", "starting_structure": "a calculated one from the Open Quantum Materials Database"}, "values": {"magnetic_order": "antiferromagnetic", "kind_of_order_is_decided_in_this_method": true, "net_moment_μB_per_formula_unit": 0.0, "site_moments_μB": {"Mn": [4.09, -4.09]}, "list_of_orders": [{"order": "the ground state's order (spins opposed in all of the Mn–Mn pairs at 5.48 Å and all at 5.85 Å)", "energy_meV_per_magnetic_atom": -2.2}, {"order": "spins opposed in half of the Mn–Mn pairs at 5.48 Å and all at 5.85 Å", "energy_meV_per_magnetic_atom": -1.9}, {"order": "spins opposed in none of the Mn–Mn pairs at 5.48 Å and all at 5.85 Å", "energy_meV_per_magnetic_atom": -1.5}, {"order": "spins opposed in all of the Mn–Mn pairs at 5.48 Å and half at 5.85 Å", "energy_meV_per_magnetic_atom": -1.5}, {"order": "parallel spins", "energy_meV_per_magnetic_atom": 0}]}, "ground_state": {"method": "r²SCAN+U", "program": "dft", "energy_above_hull_meV_per_atom": 7}, "notes_on_the_results": {"notes": ["By their coarse meshes of k-points, the list's energies can be several meV off.", "The crystal lies 7 meV per atom above another structure of this formula, one from OQMD in space group P-42_1m.", "Spins are opposed in all of the Mn–Mn pairs at 5.48 Å and in all at 5.85 Å. The spins form alternating (101) layers, 3.3 Å apart.", "This is the lowest state found from nine collinear starts. The list's distances and energies, per Mn, are from rougher runs with fewer k-points, on the structure relaxed from parallel spins. With the full k-points, and relaxed only where that promised a gain, this state lies 2.2 meV per Mn below parallel spins. Relaxing this order promised next to no gain, so its structure is the one to which the parallel start relaxed. The list leaves out further states, from −1.1 up."]}}